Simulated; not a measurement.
{"material": "amorphous In₇₆Zn₁₈Hf₆ oxide", "nominal_atomic_percent": {"Hf": 2.46, "In": 31.15, "O": 59.02, "Zn": 7.38}, "how_its_cells_were_made": "The learned potential PET-MAD-S 1.6 cooled 6 melts of about 100 atoms (starting temperature 3200 to 3500 K) at 71 to 77 K/ps, with its pressure corrected to DFT's, to 45% of their starting temperature, and then to 300 K in a few ps. VASP, in r²SCAN+rVV10 without spin, then relaxed each glass's atoms and volume at 0 K. Springs kept the hot anions from pairing. So fast a quench leaves more disorder than a real glass has, and the composition may really crystallise or unmix.", "cell": "Number 4 of 6. One cell's values scatter about the glass's.", "atoms_in_the_cell": {"Hf": 3, "In": 30, "O": 58, "Zn": 7}, "structure": {"method": "A learned potential's quench, last relaxed in r²SCAN+rVV10 by our DFT code.", "cubic_cell_side_angstrom": 10.83, "positions_angstrom": {"Hf": [[9.83, 9.76, 8.82], [7.79, 3.43, 6.24], [4.78, 4.3, 7.54]], "In": [[9.84, 1.41, 0.48], [10.31, 2.89, 3.82], [5.75, 6.39, 5.17], [3.85, 7.94, 0.04], [2.59, 8.07, 3.24], [6.45, 6.13, 10.69], [4.45, 7.9, 7.76], [2.25, 2.18, 5.23], [7.7, 0.56, 3.67], [9.51, 4.23, 9.45], [0.93, 5.63, 1.66], [9.34, 7.8, 3.88], [1.92, 2.5, 1.66], [1.48, 2.28, 8.76], [4.24, 0.65, 10.19], [1.44, 9.88, 0.24], [9.46, 7.21, 0.15], [8.19, 6.79, 7.54], [2.11, 10.34, 7.82], [4.04, 5.07, 2.49], [6.93, 9.35, 10.31], [4.36, 9.8, 5.09], [7.87, 5.12, 2.96], [0.79, 7.94, 6.14], [6.17, 8.33, 2.6], [6.84, 2.52, 1.03], [1.67, 5.59, 8.94], [5.12, 2.62, 4.22], [7.62, 1.34, 8.68], [0.08, 10.56, 3.5]], "O": [[6.44, 9.8, 4.37], [8.99, 2.35, 7.44], [0.24, 3.76, 2.16], [0.19, 9.57, 7.19], [8.44, 10.58, 7.33], [2.87, 0.72, 0.95], [0.67, 2.55, 10.69], [8.59, 1.91, 2.16], [2.81, 8.85, 6.48], [0.14, 5.7, 10.49], [4.59, 7.79, 4.05], [9.62, 1.06, 4.68], [7.06, 4.58, 1.21], [2.33, 5.98, 3.49], [5.23, 9.55, 1.12], [0.13, 10.81, 1.47], [2.73, 4.62, 0.86], [5.72, 4.71, 3.75], [3.72, 3.65, 5.84], [10.76, 8.6, 10.2], [4.96, 6.66, 1.39], [6.96, 2.05, 5.04], [4.08, 1.07, 5.34], [8.96, 9.69, 3.2], [8.76, 4.16, 4.55], [5.2, 9.95, 7.03], [3.43, 3.1, 3.08], [5.87, 1.32, 2.59], [0.66, 8.57, 4.1], [1.2, 1.5, 3.54], [7.55, 7.88, 0.89], [3.33, 1.19, 8.37], [8.69, 10.82, 10.17], [8.31, 5.89, 9.74], [5.04, 2.48, 0.05], [9.79, 6.47, 2.24], [0.63, 0.23, 9.32], [3.02, 3.91, 8.68], [6.49, 4.91, 6.5], [4.17, 6.11, 6.61], [3.13, 10.05, 3.42], [7.35, 6.98, 3.77], [6.08, 2.59, 7.58], [1.3, 6.08, 6.81], [3.11, 9.66, 9.74], [0.87, 3.83, 5.17], [1.14, 1.28, 6.8], [8.97, 4.91, 7.33], [9.56, 7.35, 5.9], [8.35, 2.67, 10.23], [5.6, 7.87, 9.58], [6.53, 7.69, 6.68], [3.03, 7.04, 9.16], [5.38, 5.0, 9.32], [2.07, 7.96, 1.23], [6.1, 0.19, 9.46], [0.39, 3.99, 8.32], [8.41, 8.34, 8.95]], "Zn": [[10.02, 0.87, 6.55], [4.91, 1.07, 7.16], [10.69, 4.7, 6.52], [2.49, 5.21, 5.42], [4.31, 0.19, 2.22], [4.04, 4.02, 10.38], [7.06, 9.58, 6.39]]}}, "density": {"method": "The volume that VASP's r²SCAN+rVV10 gave after the learned potential's quench.", "known_error": "It was 4% from the measured density (root mean square) in 45 oxide glasses and dense films.", "g_per_cm3": 7.01}, "thermal_conductivity": {"method": "Calculated by the harmonic theory of Allen and Feldman, in r²SCAN+rVV10 without spin, by our plane-wave PAW DFT code. That relaxed the cell's atoms again at its volume, to 0.003 eV/Å, and found its force constants by perturbation theory, at 500 eV and Γ. They were interpolated to 4×4×4 wavevectors, with the long-ranged forces of the Born charges. A mode's diffusivity sums its couplings to the others by the heat flux, and we gave that sum's delta function a Gaussian's standard deviation of 1 meV, which is four spacings of the lower half of the modes. The modes have Bose–Einstein statistics, and the structure is frozen at every temperature. Anharmonicity, the long free paths of sound waves, any electrons' heat and a film's interfaces are left out.", "known_error": "It usually reads low, and it failed its check on films. For about 55 bulk oxide glasses at room temperature, it gave a median 0.8 of the measured value, and 0.65 to 1.1 for eight in ten. About a quarter of those were measured as diffusivities, which we multiplied by our own heat capacities. For 19 oxide and nitride films the median was 0.8 too, but that range was 0.5 to 1.6, and it predicted the changes between one laboratory's films no better than assuming none. In–Zn and In–Ga–Zn oxides read 0.45 to 0.75, and no oxide of Hf or Zr could be checked. Other temperatures are nearly unchecked, and the cold values can be much lower still, as Si₃N₄'s was at 100 K.", "at_300_k_w_per_m_k": 0.834, "along_x_y_and_z_at_300_k_w_per_m_k": [0.884, 0.828, 0.789], "by_temperature_w_per_m_k": {"100 K": 0.462, "150 K": 0.611, "200 K": 0.715, "250 K": 0.786, "300 K": 0.834, "400 K": 0.891, "500 K": 0.922, "600 K": 0.939}}, "dielectric_response": {"method": "Perturbation theory in r²SCAN+rVV10 by our DFT code, on a shifted 2×2×2 mesh, with the ions' part from the harmonic modes at Γ. One soft mode can dominate that part in a cell.", "known_error": "These weren't themselves checked against measurements. In 356 oxide cells both constants were a median 2% above those of a method in VASP, whose static constant erred by about 25% against measured oxides. That one was 1.6 to 1.8 times too high for five of nine films with much La or Zr, and only 0.4 to 0.6 of the four highest measured constants, those of Nb₂O₅, SrTa₂O₆, LaLuO₃ and a bismuth borate.", "electronic_dielectric_constant": 4.53, "static_dielectric_constant": 15.7, "mean_born_charges_e": {"Hf": 4.94, "In": 3.27, "O": -2.21, "Zn": 2.16}}, "run_times": ["r²SCAN+rVV10 relaxation, perturbation theory with a field and Allen–Feldman sums in our DFT code (98 atoms): 715 s on 16 vCPUs (AMD EPYC)."]}